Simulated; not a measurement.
{"formula": "HfRh5Al4", "space_group": "P4/mmm", "property": "Bader charges", "method": {"name": "r²SCAN, with Bader's analysis of the density", "program": "our DFT code", "known_error": "In our tests on over 100 crystals, our DFT code's and VASP's mean charges of an element differed by 0.01 e in the median, and by about 0.3 e at most, in perchlorates, where our DFT code's match a calculation with all the electrons."}, "notes": ["Sites are numbered by element in the order of the structure's list, and are given only where an element's atoms differ by 0.05 e or more.", "A Bader charge is not an oxidation state: in a salt it's usually smaller, and in an alloy it also counts how the atoms share the space.", "Our own script averages the atoms' charges, and gives any maximum of the density on a bond between two like atoms of a non-metal or metalloid to those atoms.", "Electrons between the atoms, as in an electride, count as an atom's unless the density has a maximum there.", "The values leave out spin–orbit coupling."], "structure": {"cell": {"a": 2.968, "c": 15.874}, "sites": [["Hf", "1a", 0, 0, 0], ["Rh", "1d", 0.5, 0.5, 0.5], ["Rh", "2h", 0.5, 0.5, 0.1204], ["Rh", "2h", 0.5, 0.5, 0.3121], ["Al", "2g", 0, 0, 0.2137], ["Al", "2g", 0, 0, 0.4049]], "relaxed_in": "r²SCAN", "starting_structure": "a calculated one from the Alexandria database"}, "values": {"mean_charges_e": {"Hf": 1.56, "Rh": -1.96, "Al": 2.06}, "charges_of_unlike_sites_e": {"Rh1": -2.05, "Rh2": -1.82, "Rh3": -2.06, "Al1": 2.02, "Al2": 2.09}, "mean_basin_volumes_Å3": {"Hf": 13.0, "Rh": 21.2, "Al": 5.1}}, "ground_state": {"method": "r²SCAN", "program": "our DFT code", "energy_above_hull_meV_per_atom": 27, "magnetic_order": "none"}, "run_times": {"this_property": ["Our DFT code, r²SCAN single point with Bader charges (10 atoms, 676 k-points): 38 s on 4 vCPUs (AMD EPYC)."]}}